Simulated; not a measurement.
{"formula": "Ra2Cu2NpS5", "space_group": "C2/m", "property": "band gap", "method": {"name": "HSE06, without phonons or spin–orbit coupling", "program": "dft", "known_error": "We have no test on such magnets, and in our tests on four magnetic dioxides of actinides HSE06 missed the measured gap by 0.3 eV on average."}, "notes": ["Whether the gap is direct is judged in the zone of the magnetic cell, which is twice as large as the crystal's primitive cell and folds its bands.", "Spin–orbit coupling, which is left out, splits a partly filled f shell, and may change this gap markedly.", "The remaining notes are on the crystal's structure and ground state.", "Nearly all the compounds of Ra from which the hull is built are copies of like elements' compounds, so a missing competing phase is likelier than usual.", "A partly filled 5f shell has several states in r²SCAN, and a calculation can end in one that is up to 0.1 eV per atom above the lowest, with another gap and another ranking of the magnetic orders.", "The ground state's moments on neptunium are the spins alone, without the orbital moments that spin–orbit coupling brings. The real moments on neptunium, and their order, may be quite different, or they may vanish.", "r²SCAN puts the filled 5f levels of neptunium too high and the empty ones too low, so the real gap may be much wider than r²SCAN's.", "r²SCAN can choose the wrong magnetic order, or give one to a crystal that really has none."], "caution": "The crystal's structure or ground state is in some doubt; see the notes after the results.", "structure": {"cell": {"a": 13.986, "b": 4.117, "c": 9.415, "beta": 115.66}, "sites": [["Ra", "4i", 0.1786, 0, 0.699], ["Cu", "4i", 0.4506, 0, 0.7045], ["Np", "2a", 0, 0, 0], ["S", "2d", 0, 0.5, 0.5], ["S", "4i", 0.1375, 0, 0.3047], ["S", "4i", 0.3922, 0, 0.0638]], "relaxed_in": "r²SCAN", "starting_structure": "a guess, made by putting other elements into another crystal's structure, with its cell estimated from like compounds, by learned potentials and a fit to DFT's volumes"}, "values": {"band_gap_eV": 1.57, "gap_type": "indirect", "least_direct_gap_eV": 1.85, "band_gap_with_spin_orbit_eV": null}, "ground_state": {"method": "r²SCAN", "program": "dft", "energy_above_hull_meV_per_atom": 0, "band_gap_eV": 0.69, "band_gap_with_spin_orbit_eV": 0.63, "magnetic_order": "antiferromagnetic", "kind_of_order_is_decided_in_this_method": false}, "notes_on_the_results": {"notes": ["HSE06 with spin–orbit coupling isn't set up here for magnets. The change that the coupling makes in r²SCAN would leave a gap of 1.50 eV, but what it does to this partly filled shell there needn't hold in HSE06.", "The remaining notes are on the crystal's structure and ground state.", "The magnetic order is undecided, since the lowest states are too close to rank with confidence.", "The gap depends on the order: in r²SCAN and on the same k-points, another state, with a net moment of 3.0 μB per formula unit, has a gap that is 0.06 eV narrower."]}, "run_times": {"this_property": ["HSE06 single point with band energies, 2 runs (20 atoms, 10 k-points, bands at 4 k-points, spin-polarised): 8.9 to 9.8 min each on 32 vCPUs (Intel Xeon).", "PBEsol+U single point, 2 runs (20 atoms, 10 k-points, spin-polarised): 28 to 74 s each on 4 vCPUs (Intel Xeon).", "PBEsol+U search for the lowest filling of the orbitals (20 atoms, 10 k-points, spin-polarised, light settings): 6.8 min on 4 vCPUs (Intel Xeon).", "Together these used 11 vCPU-hours."]}}